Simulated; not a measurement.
{"material": "amorphous Ge₃₁In₁₈S₄₁Te₁₀", "family": "infrared chalcogenide glasses", "design": {"base": "S", "second": "Te", "second_percent": 10, "third": "Ge", "third_percent": 31, "fourth": "In", "fourth_percent": 18}, "nominal_atomic_percent": {"Ge": 31.0, "In": 18.0, "S": 41.0, "Te": 10.0}, "method": "One cell of this glass, which learned potentials quenched from the melt and DFT then relaxed. One cell's values scatter about the glass's. The melts were cooled under a load, which was chosen to bring six trial glasses near their measured densities. So fast a quench leaves more disorder than a real glass has, and the composition may really crystallise or unmix. VASP then calculated the cells in r²SCAN+rVV10 at one k-point, without spin. A cell counts as relaxed if no force is over 0.15 eV/Å. A learned potential proposes how the ions follow a strain or a field, and directions in which it slides are pinned. That can leave one cell's modulus a fifth too high. The moduli are Voigt's averages, an upper bound. Neighbours are counted within 0.4 Å of the sum of their covalent radii but not across four-membered rings, and their means are over the atoms. The mean bond length averages each kind of bond's median. The formation energy is from the elements' crystals and molecules, whose runs had their own cutoff and k-meshes, with no correction. The electrons' responses are plain r²SCAN's. The spectrum is of independent electrons on a finer mesh, with the empty bands raised by HSE06's shift. Tauc's line is fitted where α is 100,000 to 400,000 per cm. The index is at 1550 nm, from that spectrum alone. The index leaves out the defects' absorption, below the Tauc gap or under 0.25 eV in r²SCAN. A nearly gapless cell's index can be a fifth from the others'.", "check_against_measurements": {"summary": "Against measurements on chalcogenide films and glasses, this method's mean error, and its root-mean-square error in a change, were: density 3% low and 4% (32 cases, and 1 with no value); Young's modulus 14% low and 20% (32 cases); index 7% high and 11% (18 cases); dielectric constant κ 4% high and 24% (8 cases, and 2 with no value); Tauc gap 22% low and 29% (27 cases). Over amorphous materials of all sorts, they were 1% high and 2% for 50 bond lengths, and 1% high and 13% for 53 coordination numbers. Between like materials the Tauc gap did no better than predicting no change. There were too few cases to judge dielectric constant κ. No formation energy or thermal conductivity was compared.", "properties": {"density": {"bar": "met", "least_change_taken_as_resolved": "10%"}, "Young's modulus": {"bar": "missed, with an error in a change of 20%, against a bar of 13% and 44% for predicting no change", "least_change_taken_as_resolved": "22%"}, "refractive index": {"bar": "missed, with an error in a change of 11%, against a bar of 3.5% and 22% for predicting no change", "least_change_taken_as_resolved": "13%"}, "mean bond length": {"bar": "missed, with an error in a change of 2.7% among films, against a bar of 2% and 22% for predicting no change", "least_change_taken_as_resolved": "4%"}, "mean coordination number": {"bar": "missed, with an error in a change of 13% (15% among films), against a bar of 10% and 69% for predicting no change", "least_change_taken_as_resolved": "17%"}}, "failed": {"Tauc gap, between like materials": "an error in a change of 29%, against a bar of 9% and 24% for predicting no change"}}, "atoms_in_the_cell": {"Ge": 31, "In": 18, "S": 41, "Te": 10}, "density_g_per_cm3": 4.49, "youngs_modulus_gpa": 31.289, "mean_coordination": 3.1, "mean_bond_length_angstrom": 2.54, "formation_energy_ev_per_atom": -0.266, "static_dielectric_constant": 26.417, "refractive_index": 3.65, "tauc_gap_ev": 0.826, "bulk_modulus_gpa": 25.204, "shear_modulus_gpa": 12.099, "electronic_dielectric_constant": 11.674, "hse06_gap_between_levels_at_gamma_ev": 0.702, "failures": [], "structure_from_the_learned_potential": {"cubic_cell_side_angstrom": 13.596, "positions_angstrom": {"Ge": [[10.718, 6.954, 6.664], [13.418, 0.347, 13.567], [3.493, 11.31, 1.071], [2.318, 4.277, 6.754], [12.542, 3.674, 11.13], [1.653, 6.564, 3.44], [4.281, 12.022, 5.125], [11.439, 9.975, 4.594], [5.668, 3.949, 10.773], [9.497, 2.582, 3.929], [4.581, 10.637, 8.691], [10.077, 9.039, 0.343], [1.188, 6.704, 12.564], [11.901, 7.498, 3.025], [1.516, 0.376, 3.202], [3.32, 4.016, 11.66], [10.944, 11.183, 11.053], [0.306, 7.526, 7.48], [2.784, 3.37, 4.207], [1.781, 1.193, 7.017], [1.364, 2.602, 0.41], [5.35, 2.304, 3.845], [5.248, 11.735, 2.896], [12.366, 10.214, 13.392], [6.533, 0.232, 2.862], [8.338, 6.474, 2.679], [1.378, 9.296, 3.101], [3.915, 9.708, 11.909], [5.161, 8.341, 3.577], [12.655, 4.053, 5.463], [10.093, 0.603, 9.765]], "In": [[6.444, 5.139, 6.295], [0.042, 0.265, 10.116], [9.855, 3.679, 8.178], [8.269, 8.154, 6.958], [10.959, 6.838, 10.858], [5.767, 1.458, 7.687], [5.144, 5.22, 1.319], [11.284, 5.613, 1.157], [3.606, 13.416, 12.087], [0.593, 4.245, 8.931], [8.255, 12.408, 5.723], [11.563, 0.609, 6.66], [8.972, 12.522, 13.58], [0.922, 11.195, 7.405], [0.679, 9.43, 9.532], [7.837, 2.77, 0.551], [5.67, 6.39, 9.484], [7.383, 9.473, 11.046]], "S": [[9.425, 10.281, 5.969], [6.281, 8.897, 8.365], [12.165, 6.049, 8.308], [10.746, 5.417, 5.013], [9.716, 8.537, 2.582], [8.105, 10.146, 13.536], [6.968, 0.405, 0.535], [6.893, 2.748, 5.853], [1.549, 11.783, 2.314], [3.05, 0.306, 5.137], [6.714, 3.767, 2.628], [11.684, 12.411, 9.215], [3.741, 5.452, 3.672], [0.885, 6.241, 5.702], [3.51, 2.455, 8.038], [11.649, 1.953, 4.549], [9.187, 0.421, 7.419], [5.579, 11.193, 11.032], [13.286, 8.652, 1.44], [7.874, 5.804, 8.299], [6.665, 10.167, 3.546], [2.205, 5.699, 10.591], [7.349, 6.977, 4.856], [6.732, 4.461, 12.772], [10.381, 4.388, 10.89], [3.163, 8.994, 9.767], [3.352, 9.037, 1.818], [2.985, 4.75, 0.212], [8.942, 12.489, 11.027], [2.053, 13.099, 8.637], [8.714, 0.068, 3.597], [12.059, 1.473, 11.903], [12.68, 1.987, 8.431], [0.749, 12.444, 12.081], [12.159, 8.812, 6.591], [13.143, 8.069, 11.313], [5.93, 12.653, 6.685], [6.372, 7.381, 1.668], [1.943, 2.224, 11.639], [9.659, 6.967, 13.081], [13.161, 4.954, 12.984]], "Te": [[10.479, 2.792, 1.291], [3.124, 9.889, 6.052], [6.637, 1.547, 10.329], [3.492, 1.236, 1.485], [13.034, 12.252, 5.322], [0.268, 4.239, 3.002], [11.459, 12.46, 1.274], [9.785, 9.127, 9.623], [4.04, 6.28, 7.183], [5.599, 7.527, 12.029]]}}, "structure_relaxed_by_dft": {"cubic_cell_side_angstrom": 13.671, "positions_angstrom": {"Ge": [[10.657, 7.1, 6.655], [13.443, 0.252, 13.595], [3.477, 11.374, 1.118], [2.449, 4.148, 6.693], [12.72, 3.668, 11.205], [1.591, 6.539, 3.427], [4.334, 12.165, 5.135], [11.438, 10.161, 4.663], [5.683, 3.986, 10.81], [9.502, 2.585, 3.904], [4.614, 10.686, 8.641], [10.164, 9.096, 0.448], [1.305, 6.734, 12.739], [11.962, 7.489, 3.137], [1.534, 0.409, 3.209], [3.344, 4.018, 11.758], [10.976, 11.217, 11.11], [0.145, 7.45, 7.497], [2.895, 3.429, 4.156], [1.725, 1.203, 7.063], [1.371, 2.492, 0.365], [5.381, 2.311, 3.781], [5.296, 11.793, 2.911], [12.453, 10.227, 13.565], [6.596, 0.244, 2.839], [8.402, 6.506, 2.732], [1.409, 9.346, 3.143], [3.826, 9.742, 11.898], [5.207, 8.358, 3.58], [12.651, 4.192, 5.498], [10.229, 0.593, 9.909]], "In": [[6.579, 5.144, 6.321], [13.667, 0.181, 10.2], [10.018, 3.729, 8.285], [8.289, 8.267, 6.959], [11.152, 6.847, 11.005], [5.795, 1.484, 7.725], [5.24, 5.321, 1.199], [11.435, 5.629, 1.237], [3.553, 13.287, 12.165], [0.621, 4.463, 8.87], [8.315, 12.615, 5.798], [11.603, 0.684, 6.748], [9.066, 12.591, 13.646], [0.886, 11.268, 7.481], [0.687, 9.347, 9.454], [7.914, 2.809, 0.486], [5.652, 6.466, 9.448], [7.384, 9.516, 11.218]], "S": [[9.489, 10.479, 6.06], [6.335, 8.984, 8.393], [11.993, 6.11, 8.274], [10.719, 5.565, 4.985], [9.816, 8.569, 2.698], [8.187, 10.205, 0.009], [7.042, 0.416, 0.525], [6.915, 2.727, 5.818], [1.536, 11.838, 2.401], [3.079, 0.347, 5.155], [6.737, 3.786, 2.56], [11.72, 12.417, 9.232], [3.749, 5.545, 3.583], [0.88, 6.263, 5.744], [3.508, 2.455, 8.086], [11.64, 2.011, 4.608], [9.216, 0.53, 7.529], [5.563, 11.248, 11.206], [13.354, 8.713, 1.499], [7.928, 5.817, 8.363], [6.699, 10.215, 3.625], [2.306, 5.768, 10.746], [7.341, 7.05, 4.845], [6.828, 4.546, 12.762], [10.498, 4.405, 10.976], [3.201, 9.028, 9.687], [3.34, 9.077, 1.793], [3.038, 4.661, 0.25], [8.975, 12.552, 11.09], [2.044, 13.181, 8.707], [8.777, 0.084, 3.589], [12.036, 1.287, 11.976], [12.815, 1.99, 8.525], [0.746, 12.387, 12.159], [12.159, 8.898, 6.606], [13.319, 8.164, 11.407], [5.967, 12.757, 6.728], [6.47, 7.462, 1.64], [1.968, 2.21, 11.688], [9.817, 7.023, 13.229], [13.248, 5.076, 13.075]], "Te": [[10.556, 2.806, 1.264], [3.166, 10.032, 6.111], [6.631, 1.564, 10.393], [3.511, 1.11, 1.39], [13.111, 12.416, 5.385], [0.216, 4.2, 3.043], [11.512, 12.483, 1.356], [9.796, 9.071, 9.793], [4.115, 6.238, 7.095], [5.515, 7.542, 12.031]]}}, "run_times": ["melt and quench on a learned NEP in LAMMPS, and an anneal on PET-MAD-S 1.6, 6 runs (100 atoms): 1,220 to 1,262 s each on 4 vCPUs (AMD EPYC).", "r²SCAN+rVV10 relaxation in VASP, 6 runs (100 atoms): 343 to 849 s each on 16 vCPUs (AMD EPYC).", "r²SCAN response to a field in VASP, 4 runs (100 atoms): 1,735 to 3,327 s each on 16 vCPUs (AMD EPYC, Intel Xeon).", "r²SCAN+rVV10 force constants in VASP, 4 runs (100 atoms): 420 to 1,093 s each on 16 vCPUs (AMD EPYC, Intel Xeon).", "r²SCAN+rVV10 elastic constants in VASP, 6 runs (100 atoms): 592 to 1,125 s each on 16 vCPUs (AMD EPYC, Intel Xeon).", "HSE06 levels in VASP, 4 runs (100 atoms): 164 to 282 s each on 16 vCPUs (AMD EPYC).", "r²SCAN optical spectrum in VASP, 4 runs (100 atoms): 304 to 603 s each on 16 vCPUs (AMD EPYC, Intel Xeon)."]}